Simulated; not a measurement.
{"material": "monolayer SnS on Ca₂N", "family": "contacts to monolayer semiconductors", "design": {"channel": "SnS", "contact": "Ca2N", "face": null}, "system": "monolayer SnS on Ca₂N", "channel": "SnS", "contact": "Ca₂N", "contact_structure": "rhombohedral", "contact_face": "(0001)", "method": "One unstrained sheet on a slab of the contact, relaxed in r²SCAN+rVV10 by our DFT code, with 0.1 eV of Gaussian smearing, from a structure that the learned potential PET-MAD had chosen and relaxed. The Fermi level and the electrostatic potential are from r²SCAN+rVV10 single points in our DFT code. The work of separation is from r²SCAN+rVV10 single points on the whole and its two parts, in our DFT code. The free sheet's HSE06 band edges, from our DFT code, with corrections for spin–orbit coupling and the k-mesh from r²SCAN+rVV10 in VASP 6.6.1 (our patched build), are placed by the electrostatic potential at the sheet's innermost atoms. The values are the cells' weighted mean.", "check_against_measurements": {"summary": "Against published spectra of 18 monolayers on clean conductors (such as those of Bruix et al.), hole barriers were 0.20 eV off (root mean square, and 0.64 at worst), and the change from one channel to another 0.13 eV off, while three monolayer transistors' electron barriers (Xing et al. and Liu et al.) were 0.16 to 0.63 eV under the calculated ones. The change from one contact to another is much less sure: in those spectra it was 0.23 eV off, no better than predicting no change (0.20), and in devices, mostly of thicker flakes that were calculated as one sheet, it was 0.34 eV off against 0.42, a gain that rests on one laboratory's series, with only 5 of 14 large calculated changes measured at half their size or more. One more measured contact gave no result, as its relaxation didn't settle. A later comparison, with one spectrum each of MoSSe, WSSe, PtTe₂, phosphorene, arsenene and PbI₂ (such as that of Sakano et al.), was worse: their hole barriers were 0.38 eV off (0.73 for phosphorene), and a change of channel 0.41 eV, against 0.73 for predicting none. Beyond those, only the dichalcogenides of Mo and W, PtSe₂, InSe and GaSe were compared. The other properties, the metallic compounds and most of the other contacts weren't.", "properties": {"electron barrier": {"bar": "missed, with an error of 0.23 eV in a change of contact in spectra, against 0.20 for predicting no change, though it met the bar in devices and, over all the spectra, for a change of channel", "least_change_taken_as_resolved": "0.45 eV"}, "hole barrier": {"bar": "missed, with an error of 0.23 eV in a change of contact in spectra, against 0.20 for predicting no change, though it met the bar in devices and, over all the spectra, for a change of channel", "least_change_taken_as_resolved": "0.45 eV"}}, "failed": {"a barrier's change between two contacts, against spectra": "an error in a change of 0.23 eV, against a bar of 0.40 and 0.20 for predicting no change, though it beat that against devices"}}, "limits": "This is an ideal, clean and static contact to an undoped sheet, unlike a metal that is evaporated straight onto one. The free sheet's edges are moved rigidly, which leaves out the contact's screening of the gap and the mixing of their states. Barriers read from transistors can be far lower. Only pure Fe, Co and Ni have spin, and no charge density wave is looked for, though a contact's free top layer can relax into one. The sheet can shift one thin slab's work function by up to about 0.3 eV.", "caution": "Some of these results are doubtful; see the notes after them.", "definitions": "The electron barrier is the sheet's conduction edge less the Fermi level, and the hole barrier the Fermi level less its valence edge. The spacing is between the two facing planes of atoms. Each element of the sheet's lower face counts as a plane of its own, and the spacing is to the mean height of whichever lies lower. The work of separation parts the two without letting either relax.", "free_sheet": {"structure": "puckered", "lattice_A": [3.959, 4.351], "ionisation_energy_eV": 5.134, "electron_affinity_eV": 2.996}, "values": {"electron_barrier_eV": 0.899, "hole_barrier_eV": 1.239, "work_function_of_slab_underside_eV": 3.595, "vacuum_level_change_on_adding_sheet_eV": 0.42, "rigid_work_of_separation_J_per_m2": 2.262, "spacing_between_outer_planes_A": 2.542}, "cells": [{"contact_thickness": "2 layers", "contact_strains": [0.0127, -0.0248], "area_A2": 120.58, "weight": 0.74, "values": {"electron_barrier_eV": 1.03, "hole_barrier_eV": 1.108, "work_function_of_slab_underside_eV": 3.616, "vacuum_level_change_on_adding_sheet_eV": 0.556, "rigid_work_of_separation_J_per_m2": 2.318, "spacing_between_outer_planes_A": 2.53}, "largest_force_eV_per_A": 0.028, "structure_from_learned_potential": {"cell_A": [[3.959, 8.701, 0.0], [-11.878, 4.351, 0.0], [0.0, 0.0, 29.013]], "symbols": ["Sn", "Sn", "S", "S", "Sn", "Sn", "S", "S", "Sn", "Sn", "S", "S", "Sn", "Sn", "S", "S", "Sn", "Sn", "S", "S", "Sn", "Sn", "S", "S", "Sn", "Sn", "S", "S", "Ca", "Ca", "Ca", "Ca", "Ca", "Ca", "Ca", "Ca", "Ca", "Ca", "Ca", "N", "N", "N", "N", "N", "N", "N", "N", "N", "N", "N", "Ca", "Ca", "Ca", "Ca", "Ca", "Ca", "Ca", "Ca", "Ca", "Ca", "Ca", "Ca", "Ca", "Ca", "Ca", "Ca", "Ca", "Ca", "Ca", "Ca", "Ca", "Ca", "N", "N", "N", "N", "N", "N", "N", "N", "N", "N", "N", "Ca", "Ca", "Ca", "Ca", "Ca", "Ca", "Ca", "Ca", "Ca", "Ca", "Ca"], "positions_A": [[-7.614, 10.994, 18.369], [-5.827, 13.232, 21.082], [-7.772, 11.001, 20.781], [-5.684, 12.934, 18.406], [-7.845, 14.823, 18.243], [-6.41, 17.564, 20.447], [-7.745, 15.258, 20.616], [-5.473, 16.947, 18.025], [-3.507, 11.013, 18.683], [-1.742, 13.52, 21.472], [-4.021, 11.13, 21.086], [-1.595, 12.928, 18.918], [-3.381, 15.441, 18.529], [-1.859, 17.873, 21.23], [-3.748, 15.174, 20.943], [-1.799, 17.656, 18.568], [-0.527, 5.768, 18.638], [2.007, 8.729, 21.09], [0.014, 7.231, 22.013], [2.07, 8.644, 18.271], [0.042, 10.848, 18.616], [2.34, 13.991, 21.382], [0.377, 10.864, 21.063], [2.196, 12.359, 17.789], [0.677, 15.459, 18.782], [2.352, 17.906, 21.816], [0.013, 15.52, 21.235], [2.026, 17.635, 19.172], [0.748, 7.112, 15.823], [0.356, 3.59, 15.706], [-0.045, -0.049, 15.682], [-2.14, 9.089, 15.955], [-2.472, 5.492, 15.805], [-2.796, 1.968, 15.73], [-5.112, 11.07, 15.854], [-5.413, 7.517, 15.898], [-5.765, 3.958, 15.92], [-8.34, 9.418, 15.678], [-8.776, 5.927, 15.795], [-3.37, 7.407, 14.69], [-3.761, 3.821, 14.573], [-0.15, 8.946, 14.642], [-6.244, 9.325, 14.587], [-6.627, 5.781, 14.681], [-3.014, 10.932, 14.71], [2.724, 6.953, 14.5], [-9.502, 7.734, 14.423], [-9.86, 4.174, 14.53], [-0.488, 5.406, 14.478], [-0.854, 1.808, 14.427], [-1.357, 7.281, 13.36], [-1.714, 3.698, 13.237], [1.864, 8.802, 13.243], [-4.187, 9.226, 13.413], [-4.589, 5.68, 13.4], [-4.965, 2.104, 13.398], [-7.075, 11.158, 13.263], [-7.423, 7.583, 13.302], [-7.788, 4.061, 13.39], [1.523, 5.266, 13.208], [-10.694, 6.03, 13.21], [2.76, 6.987, 9.514], [-9.478, 7.778, 9.514], [-9.838, 4.219, 9.514], [-0.12, 8.965, 9.514], [-0.48, 5.405, 9.514], [-0.84, 1.846, 9.514], [-3.0, 10.942, 9.514], [-3.359, 7.383, 9.514], [-3.719, 3.823, 9.514], [-6.239, 9.36, 9.514], [-6.599, 5.801, 9.514], [-1.32, 7.251, 8.215], [-1.68, 3.691, 8.215], [1.92, 8.833, 8.215], [-4.199, 9.229, 8.215], [-4.559, 5.669, 8.215], [-4.919, 2.109, 8.215], [-7.079, 11.206, 8.215], [-7.439, 7.647, 8.215], [-7.799, 4.087, 8.215], [1.56, 5.274, 8.215], [-10.678, 6.064, 8.215], [0.72, 7.119, 7.0], [0.36, 3.56, 7.0], [0.0, 0.0, 7.0], [-2.16, 9.097, 7.0], [-2.52, 5.537, 7.0], [-2.88, 1.978, 7.0], [-5.039, 11.074, 7.0], [-5.399, 7.515, 7.0], [-5.759, 3.955, 7.0], [-8.279, 9.492, 7.0], [-8.638, 5.933, 7.0]]}, "structure_after_dft": {"cell_A": [[3.959, 8.701, 0.0], [-11.878, 4.351, 0.0], [0.0, 0.0, 29.013]], "symbols": ["Sn", "Sn", "S", "S", "Sn", "Sn", "S", "S", "Sn", "Sn", "S", "S", "Sn", "Sn", "S", "S", "Sn", "Sn", "S", "S", "Sn", "Sn", "S", "S", "Sn", "Sn", "S", "S", "Ca", "Ca", "Ca", "Ca", "Ca", "Ca", "Ca", "Ca", "Ca", "Ca", "Ca", "N", "N", "N", "N", "N", "N", "N", "N", "N", "N", "N", "Ca", "Ca", "Ca", "Ca", "Ca", "Ca", "Ca", "Ca", "Ca", "Ca", "Ca", "Ca", "Ca", "Ca", "Ca", "Ca", "Ca", "Ca", "Ca", "Ca", "Ca", "Ca", "N", "N", "N", "N", "N", "N", "N", "N", "N", "N", "N", "Ca", "Ca", "Ca", "Ca", "Ca", "Ca", "Ca", "Ca", "Ca", "Ca", "Ca"], "positions_A": [[-7.546, 11.134, 18.246], [-5.849, 13.187, 21.15], [-7.898, 10.662, 20.569], [-5.696, 12.994, 18.444], [-7.639, 14.988, 18.226], [-6.26, 17.738, 20.469], [-7.628, 15.3, 20.597], [-5.361, 17.019, 18.014], [-3.329, 11.276, 18.622], [-1.908, 13.299, 21.571], [-3.699, 11.398, 21.03], [-1.07, 13.367, 19.096], [-3.195, 15.569, 18.76], [-1.978, 17.485, 20.645], [-3.946, 14.959, 21.122], [-1.224, 18.227, 18.114], [-0.405, 5.974, 18.696], [2.167, 8.859, 20.979], [0.146, 7.336, 21.863], [2.179, 8.777, 18.156], [0.138, 11.081, 18.714], [2.403, 14.098, 21.424], [0.574, 10.926, 21.111], [2.363, 12.517, 17.819], [0.703, 15.555, 18.903], [2.328, 17.904, 21.762], [0.354, 15.754, 21.378], [2.198, 17.827, 19.082], [0.811, 7.283, 15.865], [0.412, 3.736, 15.724], [-0.012, 0.109, 15.707], [-2.124, 9.244, 16.028], [-2.41, 5.65, 15.877], [-2.735, 2.116, 15.82], [-5.088, 11.225, 15.866], [-5.375, 7.694, 15.937], [-5.738, 4.127, 16.045], [-8.297, 9.563, 15.667], [-8.721, 6.097, 15.917], [-3.323, 7.551, 14.723], [-3.71, 3.982, 14.664], [-0.105, 9.11, 14.682], [-6.218, 9.47, 14.529], [-6.589, 5.933, 14.719], [-2.975, 11.085, 14.733], [2.762, 7.106, 14.473], [-9.462, 7.886, 14.418], [-9.829, 4.342, 14.554], [-0.444, 5.563, 14.505], [-0.822, 1.966, 14.428], [-1.31, 7.444, 13.427], [-1.686, 3.857, 13.309], [1.894, 8.97, 13.286], [-4.137, 9.376, 13.447], [-4.543, 5.826, 13.492], [-4.918, 2.278, 13.499], [-7.037, 11.322, 13.284], [-7.382, 7.717, 13.336], [-7.743, 4.229, 13.467], [1.557, 5.422, 13.236], [-10.642, 6.18, 13.261], [2.76, 6.987, 9.499], [-9.478, 7.778, 9.499], [-9.838, 4.219, 9.499], [-0.12, 8.965, 9.499], [-0.48, 5.405, 9.499], [-0.84, 1.846, 9.499], [-3.0, 10.942, 9.499], [-3.359, 7.383, 9.499], [-3.719, 3.823, 9.499], [-6.239, 9.36, 9.499], [-6.599, 5.801, 9.499], [-1.32, 7.251, 8.177], [-1.68, 3.691, 8.177], [1.92, 8.833, 8.177], [-4.199, 9.229, 8.177], [-4.559, 5.669, 8.177], [-4.919, 2.109, 8.177], [-7.079, 11.206, 8.177], [-7.439, 7.647, 8.177], [-7.799, 4.087, 8.177], [1.56, 5.274, 8.177], [-10.678, 6.064, 8.177], [0.72, 7.119, 6.991], [0.36, 3.56, 6.991], [0.0, 0.0, 6.991], [-2.16, 9.097, 6.991], [-2.52, 5.537, 6.991], [-2.88, 1.978, 6.991], [-5.039, 11.074, 6.991], [-5.399, 7.515, 6.991], [-5.759, 3.955, 6.991], [-8.279, 9.492, 6.991], [-8.638, 5.933, 6.991]]}}, {"contact_thickness": "2 layers", "contact_strains": [0.0296, 0.0048], "area_A2": 137.8, "weight": 0.26, "values": {"electron_barrier_eV": 0.526, "hole_barrier_eV": 1.612, "work_function_of_slab_underside_eV": 3.534, "vacuum_level_change_on_adding_sheet_eV": 0.034, "rigid_work_of_separation_J_per_m2": 2.101, "spacing_between_outer_planes_A": 2.577}, "largest_force_eV_per_A": 0.019, "structure_from_learned_potential": {"cell_A": [[3.959, 8.701, 0.0], [-11.878, 8.701, 0.0], [0.0, 0.0, 29.05]], "symbols": ["Sn", "Sn", "S", "S", "Sn", "Sn", "S", "S", "Sn", "Sn", "S", "S", "Sn", "Sn", "S", "S", "Sn", "Sn", "S", "S", "Sn", "Sn", "S", "S", "Sn", "Sn", "S", "S", "Sn", "Sn", "S", "S", "Ca", "Ca", "Ca", "Ca", "Ca", "Ca", "Ca", "Ca", "Ca", "Ca", "Ca", "Ca", "N", "N", "N", "N", "N", "N", "N", "N", "N", "N", "N", "N", "Ca", "Ca", "Ca", "Ca", "Ca", "Ca", "Ca", "Ca", "Ca", "Ca", "Ca", "Ca", "Ca", "Ca", "Ca", "Ca", "Ca", "Ca", "Ca", "Ca", "Ca", "Ca", "Ca", "Ca", "N", "N", "N", "N", "N", "N", "N", "N", "N", "N", "N", "N", "Ca", "Ca", "Ca", "Ca", "Ca", "Ca", "Ca", "Ca", "Ca", "Ca", "Ca", "Ca"], "positions_A": [[-10.061, 21.013, 18.35], [-8.326, 23.045, 21.062], [-10.493, 21.337, 20.762], [-8.245, 22.947, 18.376], [-10.143, 24.995, 18.207], [-8.168, 27.098, 20.715], [-10.131, 25.198, 20.646], [-7.916, 26.789, 18.157], [-6.306, 16.316, 18.669], [-4.36, 18.776, 21.665], [-6.41, 16.77, 21.215], [-4.507, 18.635, 18.994], [-6.167, 20.602, 18.619], [-4.207, 22.769, 21.367], [-6.346, 21.144, 21.019], [-3.904, 22.683, 18.761], [-5.329, 24.981, 18.367], [-4.448, 27.081, 21.43], [-5.918, 24.884, 20.777], [-4.413, 27.797, 18.859], [-2.329, 11.436, 18.1], [-0.767, 14.105, 20.464], [-2.038, 11.721, 20.504], [-0.425, 14.409, 17.946], [-3.462, 15.767, 18.466], [-0.493, 18.524, 21.054], [-2.458, 17.108, 22.05], [-0.317, 18.363, 18.136], [-2.467, 20.402, 18.458], [0.377, 23.655, 21.232], [-2.122, 20.586, 20.876], [-0.138, 22.0, 17.684], [0.576, 7.257, 15.789], [0.268, 3.653, 15.754], [-0.006, 0.018, 15.757], [-2.325, 9.427, 15.599], [-2.695, 5.741, 15.631], [-3.089, 2.131, 15.684], [-5.184, 11.596, 15.635], [-5.574, 7.95, 15.786], [-5.954, 4.446, 15.606], [-8.246, 13.747, 15.788], [-8.535, 10.09, 15.838], [-8.872, 6.462, 15.68], [-3.542, 7.712, 14.45], [-3.865, 4.081, 14.401], [-0.242, 9.14, 14.446], [-6.507, 9.881, 14.552], [-6.823, 6.298, 14.402], [-3.193, 11.344, 14.372], [-9.474, 12.064, 14.61], [-9.807, 8.473, 14.566], [-6.204, 13.526, 14.466], [-0.554, 5.531, 14.495], [-0.91, 1.916, 14.573], [2.734, 6.99, 14.581], [-1.432, 7.454, 13.224], [-1.763, 3.82, 13.243], [1.861, 8.904, 13.293], [-4.446, 9.63, 13.22], [-4.75, 6.06, 13.177], [-1.12, 11.114, 13.171], [-7.411, 11.816, 13.316], [-7.711, 8.234, 13.287], [-4.097, 13.3, 13.173], [1.543, 5.31, 13.327], [-10.666, 10.397, 13.344], [-7.067, 15.469, 13.303], [2.75, 7.009, 9.474], [-9.458, 12.085, 9.474], [-9.788, 8.46, 9.474], [-0.22, 9.185, 9.474], [-0.55, 5.559, 9.474], [-0.88, 1.934, 9.474], [-3.19, 11.36, 9.474], [-3.519, 7.734, 9.474], [-3.849, 4.109, 9.474], [-6.159, 13.535, 9.474], [-6.489, 9.91, 9.474], [-6.819, 6.284, 9.474], [-1.43, 7.493, 8.179], [-1.76, 3.867, 8.179], [1.87, 8.943, 8.179], [-4.399, 9.668, 8.179], [-4.729, 6.042, 8.179], [-1.1, 11.118, 8.179], [-7.369, 11.843, 8.179], [-7.699, 8.218, 8.179], [-4.069, 13.294, 8.179], [1.54, 5.317, 8.179], [-10.668, 10.393, 8.179], [-7.039, 15.469, 8.179], [0.66, 7.251, 7.0], [0.33, 3.626, 7.0], [0.0, 0.0, 7.0], [-2.31, 9.426, 7.0], [-2.64, 5.801, 7.0], [-2.97, 2.175, 7.0], [-5.279, 11.602, 7.0], [-5.609, 7.976, 7.0], [-5.939, 4.351, 7.0], [-8.249, 13.777, 7.0], [-8.578, 10.152, 7.0], [-8.908, 6.526, 7.0]]}, "structure_after_dft": {"cell_A": [[3.959, 8.701, 0.0], [-11.878, 8.701, 0.0], [0.0, 0.0, 29.05]], "symbols": ["Sn", "Sn", "S", "S", "Sn", "Sn", "S", "S", "Sn", "Sn", "S", "S", "Sn", "Sn", "S", "S", "Sn", "Sn", "S", "S", "Sn", "Sn", "S", "S", "Sn", "Sn", "S", "S", "Sn", "Sn", "S", "S", "Ca", "Ca", "Ca", "Ca", "Ca", "Ca", "Ca", "Ca", "Ca", "Ca", "Ca", "Ca", "N", "N", "N", "N", "N", "N", "N", "N", "N", "N", "N", "N", "Ca", "Ca", "Ca", "Ca", "Ca", "Ca", "Ca", "Ca", "Ca", "Ca", "Ca", "Ca", "Ca", "Ca", "Ca", "Ca", "Ca", "Ca", "Ca", "Ca", "Ca", "Ca", "Ca", "Ca", "N", "N", "N", "N", "N", "N", "N", "N", "N", "N", "N", "N", "Ca", "Ca", "Ca", "Ca", "Ca", "Ca", "Ca", "Ca", "Ca", "Ca", "Ca", "Ca"], "positions_A": [[-10.081, 20.949, 18.281], [-8.411, 22.932, 21.002], [-10.306, 21.065, 20.679], [-8.271, 22.941, 18.294], [-10.23, 24.941, 18.202], [-8.098, 27.098, 20.723], [-10.096, 25.208, 20.596], [-7.592, 26.834, 18.18], [-6.279, 16.337, 18.641], [-4.351, 18.736, 21.647], [-6.368, 16.835, 21.121], [-4.468, 18.696, 18.984], [-6.017, 20.798, 18.585], [-4.122, 22.905, 21.421], [-6.246, 21.225, 20.992], [-3.666, 22.736, 18.867], [-5.436, 24.846, 18.413], [-4.358, 27.245, 21.107], [-5.849, 24.939, 20.845], [-4.091, 27.875, 18.42], [-2.32, 11.417, 18.156], [-0.901, 14.211, 20.619], [-1.975, 11.71, 20.537], [-0.372, 14.472, 17.981], [-3.335, 15.7, 18.54], [-0.464, 18.462, 21.15], [-2.501, 16.99, 21.762], [-0.339, 18.372, 18.194], [-2.438, 20.356, 18.527], [0.165, 23.454, 21.172], [-2.047, 20.551, 20.928], [-0.093, 21.992, 17.71], [0.513, 7.231, 15.842], [0.214, 3.609, 15.824], [-0.046, 0.033, 15.844], [-2.354, 9.408, 15.607], [-2.718, 5.703, 15.637], [-3.12, 2.108, 15.668], [-5.206, 11.581, 15.682], [-5.575, 7.926, 15.804], [-5.967, 4.418, 15.603], [-8.3, 13.734, 15.892], [-8.558, 10.072, 15.892], [-8.884, 6.448, 15.721], [-3.564, 7.696, 14.453], [-3.897, 4.064, 14.386], [-0.285, 9.122, 14.438], [-6.525, 9.87, 14.598], [-6.848, 6.283, 14.409], [-3.221, 11.336, 14.378], [-9.508, 12.042, 14.67], [-9.829, 8.456, 14.625], [-6.231, 13.516, 14.545], [-0.592, 5.503, 14.524], [-0.942, 1.891, 14.564], [2.694, 6.973, 14.651], [-1.456, 7.425, 13.24], [-1.778, 3.793, 13.256], [1.838, 8.864, 13.333], [-4.477, 9.621, 13.239], [-4.776, 6.049, 13.179], [-1.152, 11.091, 13.165], [-7.443, 11.816, 13.392], [-7.74, 8.226, 13.329], [-4.134, 13.29, 13.2], [1.512, 5.281, 13.399], [-10.694, 10.371, 13.398], [-7.107, 15.455, 13.397], [2.75, 7.009, 9.466], [-9.458, 12.085, 9.466], [-9.788, 8.46, 9.466], [-0.22, 9.185, 9.466], [-0.55, 5.559, 9.466], [-0.88, 1.934, 9.466], [-3.19, 11.36, 9.466], [-3.519, 7.734, 9.466], [-3.849, 4.109, 9.466], [-6.159, 13.535, 9.466], [-6.489, 9.91, 9.466], [-6.819, 6.284, 9.466], [-1.43, 7.493, 8.148], [-1.76, 3.867, 8.148], [1.87, 8.943, 8.148], [-4.399, 9.668, 8.148], [-4.729, 6.042, 8.148], [-1.1, 11.118, 8.148], [-7.369, 11.843, 8.148], [-7.699, 8.218, 8.148], [-4.069, 13.294, 8.148], [1.54, 5.317, 8.148], [-10.668, 10.393, 8.148], [-7.039, 15.469, 8.148], [0.66, 7.251, 6.993], [0.33, 3.626, 6.993], [0.0, 0.0, 6.993], [-2.31, 9.426, 6.993], [-2.64, 5.801, 6.993], [-2.97, 2.175, 6.993], [-5.279, 11.602, 6.993], [-5.609, 7.976, 6.993], [-5.939, 4.351, 6.993], [-8.249, 13.777, 6.993], [-8.578, 10.152, 6.993], [-8.908, 6.526, 6.993]]}}], "notes_on_the_results": {"notes": ["the two cells' barriers differ by over 0.5 eV, so their mean is neither one's", "in the first cell, the contact's top layer has distorted, by up to 0.21 Å, as in a charge density wave that fits this cell or by the sheet's pull, while the slab's bottom was held flat, so the barriers and the step in the vacuum level include any change that this makes in the contact", "in the first cell, the atoms of the sheet's lowest plane lie from 1.96 to 3.24 Å over the contact's top plane, and the barriers are means over places that differ by up to 0.31 eV", "in the second cell, the contact's top layer has distorted, by up to 0.18 Å, as in a charge density wave that fits this cell or by the sheet's pull, while the slab's bottom was held flat, so the barriers and the step in the vacuum level include any change that this makes in the contact", "in the second cell, the atoms of the sheet's lowest plane lie from 1.96 to 3.23 Å over the contact's top plane, and the barriers are means over places that differ by up to 0.35 eV", "a bond in the sheet has changed by over 10%, so the barriers only say where the free sheet's edges would lie"]}, "run_times": ["starting structure from the learned potential PET-MAD, 2 runs (94 to 104 atoms): 135 to 143 s each on 16 vCPUs (AMD EPYC).", "r²SCAN+rVV10 relaxation in our DFT code, 2 runs (94 atoms): 1,149 to 5,592 s each on 16 vCPUs (Intel Xeon).", "r²SCAN+rVV10 single point in our DFT code, 2 runs (94 to 104 atoms): 187 to 191 s each on 60 vCPUs (Intel Xeon).", "r²SCAN+rVV10 single points on the whole and its two parts in our DFT code (94 atoms): 368 s on 16 vCPUs (AMD EPYC).", "r²SCAN+rVV10 relaxation in our DFT code (104 atoms): 1,029 s on 60 vCPUs (Intel Xeon).", "r²SCAN+rVV10 single points on the whole and its two parts in our DFT code (104 atoms): 259 s on 60 vCPUs (Intel Xeon)."]}